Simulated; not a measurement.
{"step": "NbBr2* + H* → NbBr* + HBr*", "face": "NbSi₂(10-12)", "about": "Part of a network of reactions for the thermal atomic layer deposition of NbSi2 on itself. The slab was cut from the crystal at rev-vdW-DF2's lattice (a = 4.810, c = 6.607 Å), and is 7.6 Å thick, with its lowest 52% of atoms held and Si outermost. In rev-vdW-DF2 it had the lowest surface energy, by only 1 to 3%, of 24 endings of 6 low-index faces that aren't polar, each in its smallest cell, at chemical potentials midway between those of the film's equilibria with its two neighbouring solids. In rev-vdW-DF2's tests of this slab with Cl, CO and an adatom, a finer k-mesh than the energies' moved an energy of adsorption by up to 0.006 eV (0.5%), a wider cell (where the site was the same) by 0.01 eV (1.0%), and more held layers by 0.03 eV (2.5%), where the percentages are of those energies' mean size.", "method": "Plane-wave PAW DFT in our DFT code. rev-vdW-DF2 made the structures and vibrations, from starts that learned potentials proposed, and r²SCAN+rVV10, optB88-vdW and RPBE are single points on those structures. optB88-vdW is close kin to rev-vdW-DF2, so their agreement shows little, and RPBE has no dispersion, so it binds large fragments too weakly. A star marks what is adsorbed. Each fragment is alone in its cell on a clean face, where a film that grows is crowded and rough. Energies are electronic, with no zero-point energy unless they say so. The slab is Nb27Si60, with its lowest 45 atoms held, in a cell of 1.53 nm² by 25 Å, with a dipole correction. Its k-mesh is 2×2 shifted for structures and 3×3 shifted for energies, which are extrapolated from a Gaussian smearing of 0.2 eV. Each energy had a search for lower electronic states. rev-vdW-DF2's also tested for a magnet, and the other methods have spin only where it found one. Wavenumbers are with the slab held still, so by the reduced mass the stretch of a bond to one of its atoms is too low, by up to about half where that atom is much the lighter. Reactants and products are each at their lowest found, and apart, from runs that aren't among those timed here. Atoms count as bonded within 1.22 times the sum of their covalent radii plus 0.1 Å, and hollows of different stacking aren't told apart.", "search": "The learned potential PET-MAD began 18 scans and 40 guesses with the bonds half made, and refined the lowest, which it also tried at 24 other places. Another learned potential climbed from 32 copies of the lowest tops. DFT tried 3 of the lowest paths, and a lower one may exist. Moves between sites and conformers are taken to be faster than the step. One calculator jumped between all these structures, which is the likely cause of any warning on its trajectory's energy.", "known_errors": ["Against 15 barriers of small molecules on Ru, Rh, Ir and NiAl, derived from measurements (three are those of functionals that match molecular beams, one of them RPBE), the mean absolute error was 0.41 eV (46% of the mean size) in rev-vdW-DF2, 0.50 (55%) in r²SCAN+rVV10, 0.35 (39%) in optB88-vdW and 0.16 (18%) in RPBE. On average rev-vdW-DF2 put the 7 from the gas 0.56 eV (77%) too low, the 5 splittings on the surface 0.29 eV (31%) too low and the 3 recombinations 0.28 eV (22%) too high. In rev-vdW-DF2, 29 differences between them of over 0.2 eV (0.87 on average) were 58% off, and 86% had the right sign. So rev-vdW-DF2 missed our pass mark (0.2 eV and 25%, with differences under 50% off and 85% right in sign). RPBE met it. Trends between faces are barely tested. No measured case had a halogen, a precursor or a large ligand, or was on Mo or a silicide.", "In all 26 whole reactions that were checked against tabulated enthalpies (of metal halides, carbonyls and RuO₄), all four methods put the way from the gaseous precursor to the film too far uphill, by a mean 1.6 to 1.9 eV a molecule (47% to 57% of the mean size). Their spread doesn't show this error, and how it's shared among the steps is unknown.", "A random 162 steps were searched again on PET-MAD alone, about three times as hard and from another seed. In rev-vdW-DF2 its top was over 0.1 eV lower (about 14% of a typical barrier) in 24, and that much higher in 11. Only 10 of the lower ones were converged saddles that lead to the products, and those were at most 0.5 eV lower.", "As a test of the program alone, VASP made r²SCAN+rVV10 single points on the same structures for 1099 steps of smaller fragments without spin. Its barriers differed from our DFT code's by a mean 0.004 eV (0.6% of their mean size), and by at most 0.03."], "outcome": "The top is a saddle that was converged on DFT's forces, with a negative curvature along its mode. DFT relaxations from its two sides gave the structures before and after it. Those could stop at 0.05 eV/Å, so either may be a shelf and no true minimum.", "top_above_the_reactants_eV": {"rev-vdW-DF2": 1.86, "r²SCAN+rVV10": 1.92, "optB88-vdW": 1.83, "RPBE": 1.26, "range": "0.66 eV, 38% of their mean size (0.09 eV without RPBE)"}, "reaction_energy_eV": {"rev-vdW-DF2": 1.75, "r²SCAN+rVV10": 1.79, "optB88-vdW": 1.71, "RPBE": 0.95, "range": "0.84 eV, 54% of their mean size (0.08 eV without RPBE)", "signs": "agree"}, "rates": {"about": "By transition-state theory, at kT/h over the highest in free energy of the top and the two sides, with no tunnelling, diffusion or count of equivalent paths. Where two fragments meet, a constant is per site, and is to be multiplied by both coverages. The adsorbate's atoms vibrate harmonically on a rigid slab, with imaginary modes and those under 50 cm⁻¹ raised to that, which understates the entropy of what is loosely bound.", "°C": [200, 300, 400], "forward": {"rev-vdW-DF2_zero_point_change_to_the_top_eV": -0.12, "rev-vdW-DF2_prefactor_over_the_top_at_300_°C_per_s": "9.0e+13", "log10_rate_constant_per_s": {"rev-vdW-DF2": [-4.7, -1.4, 1.0], "r²SCAN+rVV10": [-5.4, -1.9, 0.5], "optB88-vdW": [-4.4, -1.1, 1.2], "RPBE": [1.8, 4.0, 5.5], "range": [7.2, 5.9, 5.0], "range_without_RPBE": [1.0, 0.8, 0.7]}}, "backward": {"rev-vdW-DF2_zero_point_change_to_the_top_eV": -0.09, "rev-vdW-DF2_prefactor_over_the_top_at_300_°C_per_s": "2.1e+12", "log10_rate_constant_per_s": {"rev-vdW-DF2": [12.0, 12.1, 12.2], "r²SCAN+rVV10": [11.8, 11.9, 12.0], "optB88-vdW": [12.0, 12.1, 12.2], "RPBE": [10.0, 10.5, 10.8], "range": [2.0, 1.6, 1.4], "range_without_RPBE": [0.2, 0.2, 0.2]}}}, "in_rev-vdW-DF2": {"apart": {"NbBr2*": "Nb to 3 Nb and 3 Si; Br to 1 Nb; Br to 2 Nb", "H*": "H to 1 Nb and 1 Si", "NbBr*": "Nb to 2 Nb and 5 Si", "HBr*": "no bond to the slab"}, "along_the_path": {"before": {"eV_against_the_top_on_the_structures_mesh": -1.38, "parting_Nb1–Br2_Å": 2.81, "forming_Br2–H4_Å": 4.83, "bonded": "Nb to 2 Nb and 5 Si; Br to 1 Si; H to 1 Nb and 1 Si"}, "top": {"eV_against_the_top_on_the_structures_mesh": 0.0, "parting_Nb1–Br2_Å": 3.26, "forming_Br2–H4_Å": 1.69, "bonded": "Nb to 2 Nb and 5 Si"}, "after": {"eV_against_the_top_on_the_structures_mesh": -0.12, "parting_Nb1–Br2_Å": 4.94, "forming_Br2–H4_Å": 1.48, "bonded": "Nb to 2 Nb and 5 Si"}}, "at_the_top": {"bonds_to_the_slab_Å": {"Nb1–Si(s)": [2.58, 2.61, 2.64, 2.72, 2.74], "Nb1–Nb(s)": [3.15, 3.29]}, "own_bonds_Å": {"Nb1–Br2": 3.26, "Nb1–Br3": 2.48, "Br2–H4": 1.69}, "bader_charge_e": 0.28, "bader_charges_e": {"Nb1": 1.07, "Br2": -0.32, "Br3": -0.51, "H4": 0.04}, "work_function_eV": {"clean": 4.98, "with_it": 5.33}, "d_band_centre_of_the_bonded_atoms_when_clean_eV": 0.64, "largest_move_of_a_slab_atom_Å": 0.44, "wavenumbers_cm-1": "634i 22 25 46 59 120 134 153 180 286 458 665", "structure_Å": "Nb1 0.00 0.00 0.97; Br2 2.17 -2.03 2.32; Br3 -0.31 0.52 3.38; H4 3.37 -2.46 1.21; Si(s) -0.27 0.09 -1.62; Nb(s) -2.69 -0.87 -0.70; Nb(s) 0.49 2.61 -0.72; Si(s) 1.56 -1.45 -0.71; Si(s) -0.76 -2.45 0.00; Si(s) 2.28 0.87 -0.02; Si(s) -1.89 1.51 0.10"}}, "doubts": ["Some of these results are doubtful; see the notes after them."], "notes_on_the_results": {"doubts": ["NbBr2* moves an atom of the slab by 1.58 Å, so it doesn't simply lie on the face as that was cut."]}, "run_times": ["a search for a fragment's poses with the learned potential PET-MAD (90 atoms): 429 s on 16 vCPUs (AMD EPYC).", "a search for a step's saddles with the learned potential PET-MAD (91 atoms): 1,488 s on 16 vCPUs (AMD EPYC).", "rev-vdW-DF2 search for a saddle and its ends in our DFT code, with the learned potential PET-MAD choosing the steps, 2 runs (91 atoms): 776 to 1,042 s each on 16 vCPUs (AMD EPYC, Intel Xeon).", "rev-vdW-DF2 relaxation of a slab in our DFT code (87 atoms): 33 s on 16 vCPUs (AMD EPYC).", "rev-vdW-DF2 single point on a slab in our DFT code, with a search for lower electronic states, 3 runs (87 to 91 atoms): 16 to 579 s each on 16 vCPUs (AMD EPYC, Intel Xeon).", "r²SCAN+rVV10 single point on a slab in our DFT code, with a search for lower electronic states, 2 runs (87 to 91 atoms): 89 to 211 s each on 16 vCPUs (AMD EPYC, Intel Xeon).", "optB88-vdW single point on a slab in our DFT code, with a search for lower electronic states, 2 runs (87 to 91 atoms): 48 to 94 s each on 16 vCPUs (AMD EPYC).", "RPBE single point on a slab in our DFT code, with a search for lower electronic states, 2 runs (87 to 91 atoms): 24 to 39 s each on 16 vCPUs (AMD EPYC).", "searches for saddles and their ends with a learned potential, and not DFT (91 atoms): 32 s on one shared H100.", "rev-vdW-DF2 force constants of an adsorbate by finite differences in our DFT code (91 atoms): 331 s on 16 vCPUs (AMD EPYC)."]}